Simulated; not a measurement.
{"formula": "Mg3ZnTe4", "space_group": "P-43m", "property": "pair of antisites", "of": {"defect": "Mg and Zn on each other's sites", "charge": 0}, "method": {"name": "r²SCAN+rVV10 supercell, relaxed in a fixed cell", "program": "dft", "known_error": "It wasn't checked against measurement; in our tests larger cells changed it by up to 0.52 eV, and may change it by more where the two atoms aren't neighbours or leave their sites."}, "notes": ["Two nearby atoms of unlike elements, from among Mg, Te and Zn, were exchanged in a supercell of 64 atoms that repeats every 12.7 Å, and all atoms were relaxed in the fixed cell.", "Only the neutral defect was calculated, though in a crystal with a gap a charged one may cost less.", "The values leave out spin–orbit coupling.", "The remaining notes are on the crystal's structure and ground state.", "The gap in r²SCAN+rVV10 is typically 20 to 30% too narrow, by our tests.", "With spin–orbit coupling a gap in r²SCAN+rVV10 is usually too narrow, so it needn't be nearer the real one than the gap without."], "values": {"energy_to_exchange_two_nearby_atoms_eV": -0.05}, "structure": {"cell": {"a": 6.352}, "sites": [["Mg", "3c", 0, 0.5, 0.5], ["Zn", "1a", 0, 0, 0], ["Te", "4e", 0.2421, 0.2421, 0.2421]], "relaxed_in": "r²SCAN+rVV10", "starting_structure": "a calculated one from the Alexandria database"}, "ground_state": {"method": "r²SCAN+rVV10", "program": "dft", "energy_above_hull_meV_per_atom": 15, "magnetic_order": "none"}, "notes_on_the_results": {"notes": ["The cheapest pair that stays exchanged is Mg–Zn (4.49 Å), whose exchange takes −0.05 eV. Since that is below zero, the crystal is lower with some atoms exchanged than in this order.", "The mean distance to the atoms that were nearest to each site goes from 2.78 to 2.66 Å with Zn on Mg's site (4 Te) and from 2.66 to 2.79 Å with Mg on Zn's site (4 Te).", "The crystal's gap in r²SCAN+rVV10 is 2.41 eV, and the swap leaves no level deep in it, and no free electrons or holes.", "A learned potential (PET-OMat) gave DFT its first guesses, and found no other low minimum by pushing the atoms around this pair, leaving aside any in which it goes back. Also relaxed: Mg–Te (5.34 Å), 6.86 eV higher. Mg–Te (2.78 Å) doesn't count, since on relaxing one of the two atoms goes back to its own site. Further pairs were relaxed only with that potential, which puts Te–Zn (2.66 Å) higher, though it can misrank them, but can't rule out Mg–Te (5.22 Å)."]}, "run_times": {"this_property": ["The learned potential PET-OMat, relaxations of a supercell with an antisite pair, 2 runs (64 atoms): 40 s (3 defect positions) and 1.9 min (2 defect positions) on 16 vCPUs (AMD EPYC).", "r²SCAN+rVV10 relaxation in a fixed cell, 5 runs (64 atoms, 4 k-points): from 25 s (4 steps) to 1.7 min (21 steps) on 16 vCPUs (AMD EPYC), summing to 4.4 min.", "r²SCAN+rVV10 single point, 8 runs (64 atoms): from 22 s (4 k-points, spin-polarised) to 75 s (3×3×3 k-mesh) on 16 vCPUs (AMD EPYC), summing to 6.0 min.", "r²SCAN+rVV10 single point, 2 runs (8 atoms): 5 s (32 k-points) and 12 s (6×6×6 k-mesh) on 4 vCPUs.", "Together these used 3.5 vCPU-hours.", "Its runs, timed or not, include those on the perfect crystal."]}}